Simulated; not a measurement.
{"formula": "V2NiPd", "space_group": "P4/mmm", "property": "orbital make-up of the electronic states", "method": {"name": "r²SCAN, with Löwdin's projections of the states", "program": "our DFT code", "known_error": "In our tests on 61 crystals, our DFT code and VASP agreed within 0.05 eV on a centre and 1 point on a share nine times in ten, but another choice of orbitals often changes a share by 10 to 60% of itself, and typically moves a centre by 0.1 eV, or by 0.3 for an early metal's d and 0.7 for a metal's p."}, "notes": ["Our DFT code projects the states on free atoms' orbitals, made orthogonal by Löwdin's method, and our own script averages over energy, so counts and shares are approximate.", "A shell's centre is the mean energy of the middle 80% of its filled states, over all its element's atoms, and its marks are the means around their 10% and 90% points. Its count includes its share of the bonds, so a formally empty shell has one too.", "Energies are from the Fermi level, and states are counted down to −12 eV, or −17 for V 3d. A shell may have gaps between its marks, so its centre is a mean and needn't be a level. Weight in a distant band can pull a mark far out, and the centre too.", "Densities of states are of both spins, and are converged to about 5%, except beside narrow peaks and in dips. Those at the Fermi level are averaged over about 0.1 eV, so beside a steep edge they take in its tail.", "The rest of the states lies in shells that aren't named, such as most elements' outer s, or in no orbital, as between the atoms. Most metals' empty p shells aren't projected on, so their neighbours' counts and shares take in part of that weight.", "The remaining notes are on the crystal's structure and ground state.", "r²SCAN can give a metal moments that are too large, or that the real one lacks, and can choose the wrong order."], "values": {"filled_shells": {"V 3d": {"electrons_per_atom": 3.9, "centre_eV": -1.78, "lower_mark_eV": -4.4, "upper_mark_eV": -0.3}, "Ni 3d": {"electrons_per_atom": 8.8, "centre_eV": -2.47, "lower_mark_eV": -3.7, "upper_mark_eV": -1.0}, "Pd 4d": {"electrons_per_atom": 9.2, "centre_eV": -3.86, "lower_mark_eV": -5.4, "upper_mark_eV": -1.8}}, "states_at_the_fermi_level_per_eV_per_atom": 0.94, "mean_states_per_eV_per_atom_in_ranges_from_the_fermi_level": {"−1.5 to 0 eV": 1.16, "−0.3 to 0 eV": 0.98, "0 to 0.3 eV": 1.03, "0 to 1.5 eV": 0.9}, "shares_at_the_fermi_level_percent": {"V 3d": 59, "Ni 3d": 23, "Pd 4d": 9, "the rest": 9}, "states_at_the_fermi_level_per_eV_per_atom_of_its_element": {"V 3d": 1.12, "Ni 3d": 0.87, "Pd 4d": 0.34}}, "structure": {"cell": {"a": 2.634, "c": 7.485}, "sites": [["V", "2g", 0, 0, 0.2341], ["Ni", "1c", 0.5, 0.5, 0], ["Pd", "1d", 0.5, 0.5, 0.5]], "relaxed_in": "r²SCAN", "starting_structure": "a calculated one from the Alexandria database"}, "ground_state": {"method": "r²SCAN", "program": "our DFT code", "energy_above_hull_meV_per_atom": 64, "magnetic_order": "antiferromagnetic"}, "notes_on_the_results": {"notes": ["Within 1.5 eV of the Fermi level the density of states, per eV and atom and averaged over about 0.1 eV, is highest (1.42) at −1.00 eV. Within 1.5 eV of the Fermi level it is lowest (0.59) at +1.20 eV."]}, "run_times": {"this_property": ["Our DFT code, r²SCAN single point with density of states (8 atoms, 500 k-points, 2,916-point k-mesh for the density of states, spin-polarised): 23 s on 16 vCPUs (AMD EPYC)."]}}